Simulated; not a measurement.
{"formula": "Cu2HgSiTe3S", "space_group": "Cm", "property": "surface energy and band edges", "of": {"face": "(1 1 0)", "terminations": ["Te, with Cu at 0.70 Å and S at 1.36 Å beneath it as cut", "Hg, with Te at 0.71 Å beneath it as cut"]}, "method": {"name": "r²SCAN+rVV10 on a slab", "program": "dft"}, "notes": ["The cut breaks 5.3 Cu–Te (2.56 to 2.60 Å), 2.6 Hg–S (2.75 Å) and 2.6 Hg–Te (2.78 Å) bonds per nm², for the two new faces together.", "The slab's two sides differ, so its energy and stress are their means, and any pair of numbers is in the order of the terminations.", "The slab is bare and stoichiometric. A learned potential (PET-OMat) chose its cut.", "The values leave out spin–orbit coupling.", "The remaining notes are on the crystal's structure and ground state.", "r²SCAN+rVV10 puts Cu's and Ag's filled d levels too high, so such a compound's gap is typically 0.6 to 1.1 eV too narrow, and can close."], "caution": "Some of these results are doubtful; see the notes after them.", "values": {"mean_surface_energy_J_per_m2": null, "ionisation_energy_eV": null, "electron_affinity_eV": null}, "structure": {"cell": {"a": 8.411, "b": 8.466, "c": 7.002, "beta": 125.91}, "sites": [["Cu", "4b", 0, 0.2233, 0], ["Hg", "2a", 0.5018, 0, 0.4775], ["Si", "2a", 0.0093, 0, 0.455], ["Te", "2a", 0.6353, 0, 0.1895], ["Te", "4b", 0.1296, 0.2261, 0.7465], ["S", "2a", 0.0992, 0, 0.2227]], "relaxed_in": "r²SCAN+rVV10", "starting_structure": "a calculated one from the Open Quantum Materials Database", "slab": {"atoms": 32, "thickness_A": 21.2, "surface_cell": {"a": 5.97, "b": 7.0, "gamma": 114.4}}}, "ground_state": {"method": "r²SCAN+rVV10", "program": "dft", "energy_above_hull_meV_per_atom": 45, "magnetic_order": "none"}, "notes_on_the_results": {"notes": ["As cut, the slab seems to have an electric field inside, from a polar cut or from charge that passes between its sides, and it wasn't relaxed. Another termination of this face needn't have one. Such a field tilts a slab's levels, and makes its energy depend on its thickness. So its figures are unreliable, and none is given as a value."], "on_the_method": {"known_error": "None applies, since it gives no value."}}, "run_times": {"this_property": ["The learned potential PET-OMat, first guess at the structure, which DFT may not use (8 atoms): 10 s on 4 vCPUs (Intel Xeon).", "The learned potential PET-OMat, screening and relaxations of candidate slabs, 4 runs (at most 128 atoms): from 43 s (1 face) to 4.3 min (13 faces) on 16 vCPUs (AMD EPYC), summing to 8.3 min.", "r²SCAN+rVV10 single point, 20 runs: from 15 s (16 atoms, 84 k-points) to 3.5 min (64 atoms, 40 k-points, cell with vacuum) on 16 vCPUs (AMD EPYC), summing to 26 min.", "r²SCAN+rVV10 single point, 8 runs: from 10 s (8 atoms, 128 k-points) to 3.7 min (48 atoms, 12 k-points, cell with vacuum) on 4 vCPUs, summing to 7.5 min.", "r²SCAN+rVV10 relaxation in a fixed cell (48 atoms, 8 k-points, cell with vacuum, 7 steps): 7 s on one H100 GPU.", "r²SCAN+rVV10 relaxation in a fixed cell, 4 runs (cell with vacuum): from 87 s (40 atoms, 16 k-points, 7 steps) to 2.9 min (64 atoms, 8 k-points, 7 steps) on 16 vCPUs (AMD EPYC), summing to 7.9 min.", "r²SCAN+rVV10 relaxation in a fixed cell (24 atoms, 16 k-points, cell with vacuum, 6 steps): 1.7 min on 4 vCPUs (Intel Xeon 6975P-C).", "r²SCAN+rVV10 single point with band energies, 3 runs (cell with vacuum): from 72 s (40 atoms, 16 k-points, bands at 20 k-points) to 2.4 min (64 atoms, 12 k-points, bands at 17 k-points) on 16 vCPUs (AMD EPYC), summing to 5.8 min.", "r²SCAN+rVV10 single point with band energies, 2 runs (8 atoms, bands at 1 k-point): 14 s (75 k-points) and 16 s (100 k-points) on 4 vCPUs (AMD EPYC).", "HSE06 single point with band energies, 2 runs (8 atoms, 75 k-points): 26 s (bands at 2 k-points) and 45 s (bands at 5 k-points) on 16 vCPUs (AMD EPYC).", "HSE06 single point (8 atoms, 75 k-points): 67 s on 16 vCPUs (AMD EPYC).", "HSE06 single point, 3 runs (cell with vacuum): from 88 s (24 atoms, 9 k-points) to 4.6 min (48 atoms, 6 k-points) on 16 vCPUs (AMD EPYC), summing to 11 min.", "Together these used 17 vCPU-hours and 7 s of an H100.", "These runs were for 6 cuts of its faces together."]}}